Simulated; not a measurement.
{"formula": "AcCuOS", "space_group": "P4/nmm", "property": "effective masses", "method": {"name": "r²SCAN without spin–orbit coupling or phonons, as the bare bands' conductivity masses, averaged over each edge's carriers at 300 K", "program": "The DFT code and BoltzTraP2 26.3.1", "known_error": "In our tests against HSE06 with spin–orbit coupling, r²SCAN's mean masses were 8% off for the electrons of 12 semiconductors and 13% off for the holes of nine, which were mostly too light."}, "notes": ["A carrier's mass is the harmonic mean over directions.", "The distance to the next band is the least at one k-point, among the states within 0.1 eV of the edge.", "Spin–orbit coupling on its heavy atoms can change the masses markedly.", "The remaining notes are on the crystal's structure and ground state.", "r²SCAN puts Cu's and Ag's filled d levels too high, so such a compound's gap is typically 0.6 to 1.1 eV too narrow, and can close."], "values": {"electron_mass_mₑ": 0.48, "electron_masses_by_direction_mₑ": {"in the ab plane": 0.37, "along c": 1.3}, "electron_density_of_states_mass_mₑ": 0.56, "effective_density_of_conduction_states_at_300_K_per_cm3": 1e+19, "conduction_bottom_at": "Γ", "distance_to_the_next_conduction_band_eV": 0.11, "hole_mass_mₑ": 1.3, "hole_masses_by_direction_mₑ": {"in the ab plane": 0.89, "along c": 7.8}, "hole_density_of_states_mass_mₑ": 2.8, "effective_density_of_valence_states_at_300_K_per_cm3": 1.2e+20, "valence_top_at": "Γ", "distance_to_the_next_valence_band_eV": 0.0}, "structure": {"origin_choice": 2, "cell": {"a": 4.085, "c": 8.706}, "sites": [["Cu", "2a", 0.75, 0.25, 0], ["Ac", "2c", 0.25, 0.25, 0.3462], ["O", "2b", 0.75, 0.25, 0.5], ["S", "2c", 0.25, 0.25, 0.8508]], "relaxed_in": "r²SCAN", "starting_structure": "a calculated one from the Alexandria database"}, "ground_state": {"method": "r²SCAN", "program": "dft", "energy_above_hull_meV_per_atom": 0, "magnetic_order": "none"}, "notes_on_the_results": {"notes": ["Two bands meet at the valence top, to within 5 meV."]}, "run_times": {"this_property": ["r²SCAN single point with band energies, 5 runs (8 atoms, 64 k-points): from 7 s (bands at 1 k-point) to 47 s (bands at 184 k-points) on 4 vCPUs (Intel Xeon), summing to 2.0 min.", "r²SCAN single point with band energies, 2 runs (8 atoms, 64 k-points, bands at 320 k-points): 7 to 17 s each on 16 vCPUs.", "BoltzTraP2, band interpolation and Boltzmann transport (8 atoms, 6 bands, 407 irreducible k-points): 17 s on 4 vCPUs (Intel Xeon).", "Together these used 15 vCPU-minutes."]}}